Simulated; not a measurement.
{"property": "migration barrier of a dopant or an impurity", "host": "BN", "host_structure": "hexagonal", "guest": "Au", "defect": "interstitial Au", "charge": -1, "unpaired_electrons": 0, "choice_of_charge": "A rough first look in r²SCAN tried the charges +3, +1 and −1, and set aside +3, for which it had no lowest form that held its carriers. This one was taken as the lowest of the rest over part of the gap. It needn't be the stable one at a given Fermi level.", "definition": "The highest point of the lowest path that was found on which the guest can travel without end in at least one direction, counted from the defect's lowest form (a form is a relaxed local minimum), at a fixed charge and spin. As for diffusion in equilibrium, the path needn't pass through that form, though a guest that starts there has to get out of it first. The guest may take a host atom's site while that atom stays beside it (within 3.3 Å for the lowest form, unless the path has a lower one, and about 4.7 Å on the way, or 0.3 Å more in the larger cell). It leaves out the energy to form the defect, and any trapping at others.", "method": "Plane-wave PAW DFT in our DFT code, on the host's measured lattice (Wyckoff, Crystal Structures, volume 1, 1963), with the supercell fixed and all atoms free, but for one far atom in each layer, whose two coordinates along the layer were fixed to keep the layers in register. Forms were relaxed from many starts and joined by climbing-image elastic bands, in r²SCAN at 420 eV, in 128 sites with one mean-value k-point. The search then went on from its low forms and hops in 432 sites with the Γ point. In all it took 69 relaxations and 46 bands in r²SCAN. r²SCAN's barrier is from single points on the deciding structures, at 520 eV with one mean-value k-point. HSE06's adds to each of those the change from r²SCAN to HSE06 in the 128-site cell, where both relaxed the forms and the bands. HSE06 had no search of its own. The barrier has no spin polarisation. Single points at 420 eV, with the searches' k-points, then tested the lowest form and the highest saddle against r²SCAN's triplet and, if that lay under 2.5 eV above, against a start with opposite spins. Warnings about magnetism can come from those. A charged cell has a uniform background, and no correction, which would nearly cancel in a barrier. There is no zero-point, thermal, spin–orbit or added dispersion term.", "known_errors": "Against measured barriers of interstitials, r²SCAN missed 13 in covalent semiconductors, mostly silicon, by 0.11 eV on average (at worst 0.75 too low); 5 of H, Li and He in TiO₂, SnO₂ and In₂O₃ by 0.42 eV on average (at worst 1.15 too low); and 10 loosely measured ones, most in nitrides, by 0.43 eV on average (at worst 1.15 too low). HSE06 did about as well. None was of a halogen or in HfO₂, ZrO₂ or Al₂O₃, and a measured barrier can include trapping or be along a harder direction. The search can miss a lower form or path. A second one, with other random starts and twice the effort, moved 3 of 97 barriers by over 0.1 eV. VASP, on the same structures, came within 0.02 eV of 18 r²SCAN barriers of closed-shell defects in hosts with a gap, on average, and 0.11 at worst.", "migration_barrier_eV": {"r2SCAN": 0.27, "HSE06": 0.31}, "r2SCAN_barrier_is_for_travel": "within the (0 0 1) plane", "directions": {"about": "These are r²SCAN's as relaxed, and those by extent count from form A. Directions and planes are in the conventional cell, and stand for their equivalents, which together may span more dimensions than one path does. All but the lowest had a lighter search, and so are upper bounds.", "r2SCAN_barriers_by_extent_of_travel_eV": {"within the (0 0 1) plane": 0.27}}, "path": {"about": "Structures and energies here are r²SCAN's as relaxed, before the final single points, and energies count from form A. A letter stands for all of a form's copies by symmetry, and a hop may be taken either way. Up to five of the lowest forms are listed, with those on the path. Other atoms than those named may lie well off their sites.", "forms": {"A": {"r2SCAN_energy_eV": 0.0, "is": "Au between the sites. Nearest to the guest are 1 B at 2.11 Å, 1 N at 2.40 Å and 3 B at 2.51 to 2.52 Å."}, "B": {"r2SCAN_energy_eV": 5.38, "is": "Au between the sites, with a displaced N atom 3.2 Å from it. Nearest to the guest are 2 B at 2.02 to 2.04 Å, 1 N at 2.28 Å and 1 B at 2.32 Å."}, "C": {"r2SCAN_energy_eV": 5.47, "is": "Au between the sites, with a displaced N atom 2.3 Å from it. Nearest to the guest are 2 B at 1.98 to 2.02 Å, 2 B at 2.22 to 2.41 Å and 1 N at 2.27 Å."}, "D": {"r2SCAN_energy_eV": 5.6, "is": "Au between the sites, with a displaced N atom 2.5 Å from it. Nearest to the guest are 4 B at 2.00 to 2.37 Å and 1 N at 2.44 Å."}, "E": {"r2SCAN_energy_eV": 5.61, "is": "Au between the sites, with a displaced N atom 2.2 Å from it. Nearest to the guest are 2 B at 1.98 to 2.02 Å, 1 N at 2.22 Å and 2 B at 2.25 to 2.43 Å."}}, "hops": [{"hop": 1, "between": ["A", "A"], "largest_moves": "Au by 1.5 Å", "r2SCAN_energies_along_it_eV": [0.0, 0.14, 0.27, 0.14, 0.0], "is_the_highest": true}], "a_sequence_of_hops_that_repeats": [1], "at_the_highest_saddle": "Nearest to the guest are 2 B at 2.27 Å, 4 N at 2.66 to 2.75 Å and 2 B at 2.70 Å."}, "r2SCAN_as_relaxed_by_sites_in_the_supercell_eV": {"128": 0.28, "432": 0.27, "128, for the larger cell's form and saddle": 0.28}, "structures": {"about": "The cells are the host's measured ones. The atoms are those within 4.5 Å of the guest, in Å from it, as r²SCAN relaxed them. The saddle needn't lie beside the lowest form.", "space_group": "P6_3/mmc (194)", "conventional_cell_ang": [[2.504, 0.0, 0.0], [-1.252, 2.169, 0.0], [0.0, 0.0, 6.661]], "supercell_ang": [[15.024, 0.0, 0.0], [-7.512, 13.011, 0.0], [0.0, 0.0, 19.983]], "lowest_form": ["Au 0.00 0.00 0.00", "B 0.00 0.00 2.11", "N 0.00 0.00 -2.40", "B 0.00 -1.44 -2.06", "B 1.25 0.72 -2.06", "B -1.25 0.72 -2.06", "N -1.29 0.74 2.39", "N 1.29 0.74 2.39", "N 0.00 -1.49 2.39", "N -1.26 -2.17 -1.97", "N 1.26 -2.17 -1.97", "N 2.51 0.00 -1.97", "N 1.25 2.18 -1.97", "N -2.51 0.00 -1.98", "N -1.25 2.18 -1.98", "B -1.26 2.16 2.18", "B 1.26 2.16 2.19", "B -2.50 0.01 2.18", "B 2.50 0.01 2.19", "B -1.24 -2.17 2.18", "B 1.24 -2.17 2.19", "B -2.51 -1.45 -1.90", "B 2.51 -1.45 -1.90", "B 0.00 2.89 -1.90", "N 0.00 2.89 2.11", "N -2.50 -1.44 2.11", "N 2.50 -1.44 2.11", "B -1.25 -3.61 -1.79", "B 1.25 -3.61 -1.79", "B 3.75 0.72 -1.79", "B 2.50 2.89 -1.79", "B -3.75 0.72 -1.79", "B -2.50 2.89 -1.79", "N 2.51 2.89 2.01", "N -2.51 2.90 2.01", "N -3.76 0.72 2.01", "N 3.76 0.72 2.01", "N 1.25 -3.62 2.01", "N -1.25 -3.62 2.01"], "highest_saddle": ["Au 0.00 0.00 0.00", "B 0.90 -0.19 -2.07", "B -0.28 -0.88 2.07", "N 0.99 -0.18 2.47", "N -0.34 -0.95 -2.47", "B 0.95 1.25 2.19", "B -1.56 -0.20 -2.19", "N 0.94 1.29 -2.25", "N -1.58 -0.17 2.25", "B -1.57 1.27 2.15", "B -0.32 2.00 -2.15", "N -0.31 2.00 2.20", "N -1.58 1.27 -2.20", "N 2.19 -0.91 -2.05", "N -0.30 -2.35 2.05", "B 2.20 -0.89 2.15", "B -0.33 -2.35 -2.15", "B 2.18 1.98 -2.00", "B -2.81 -0.89 2.00", "N 2.20 1.99 2.01", "N -2.82 -0.91 -2.01", "B 2.18 -2.35 -1.95", "B 0.94 -3.06 1.95", "N 2.20 -2.34 1.98", "N 0.93 -3.08 -1.98", "B 3.42 -0.19 -1.90", "B -1.55 -3.06 1.90", "B -0.31 3.43 1.96", "B -2.81 1.98 -1.96", "N -0.32 3.44 -1.96", "N -2.82 1.99 1.96", "N 3.45 -0.18 1.98", "N -1.57 -3.08 -1.98", "N 3.43 1.26 -1.88", "N -2.81 -2.34 1.88", "B 3.45 1.27 1.92", "B -2.82 -2.35 -1.92", "B 2.19 3.43 1.86", "B -4.06 -0.19 -1.86", "N 2.18 3.43 -1.87", "N -4.06 -0.18 1.87"]}, "warnings_in_any_run_including_those_set_aside": {"cutoff_below_recommended": "The cutoff of 420 eV is below the recommended 500 eV.", "lost_moment": "An atom or the cell lost its initial magnetic moment.", "neb_end_point": "The last end point is at least 0.125 eV higher than another geometry on the same side of the energy maximum, so the barrier from this end point is underestimated.", "neb_electronic_states": "The barrier may be based on energies from two different electronic states."}, "run_times": ["a first look at one charge, with several r²SCAN relaxations side by side, in our DFT code (129 atoms): 252 s on 16 vCPUs (AMD EPYC).", "a stretch of the search, which is many r²SCAN relaxations and elastic bands, in our DFT code, 2 runs (129 to 433 atoms): 1,990 to 3,513 s each on 16 vCPUs (AMD EPYC).", "r²SCAN single point, in our DFT code, 2 runs (129 atoms): 18 to 19 s each on 16 vCPUs (AMD EPYC).", "r²SCAN single point, at the higher cutoff and on the finer mesh, in our DFT code, 2 runs (433 atoms): 90 to 133 s each on 16 vCPUs (AMD EPYC, Intel Xeon).", "relaxations in r²SCAN and then in HSE06, in our DFT code (129 atoms): 88 s on 16 vCPUs (AMD EPYC).", "elastic bands in r²SCAN and then in HSE06, with their ends' relaxations, in our DFT code (129 atoms): 254 s on 16 vCPUs (AMD EPYC).", "HSE06 single point, in our DFT code (129 atoms): 48 s on 16 vCPUs (AMD EPYC).", "r²SCAN single points that test a closed shell against spin-polarised states, in our DFT code (433 atoms): 323 s on 16 vCPUs (AMD EPYC).", "r²SCAN and HSE06 single points that test a closed shell against spin-polarised states, in our DFT code, 2 runs (129 atoms): 171 to 176 s each on 16 vCPUs (AMD EPYC)."]}